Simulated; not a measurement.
{"formula": "Mg2AsN3", "space_group": "Cmc2_1", "property": "point defect", "of": {"defect": "Al on Mg's site"}, "method": {"name": "r²SCAN supercell at one k-point, searched from several starting structures in PBEsol, corrected for its size, and set against HSE06's band edges", "program": "VASP 6.6.1, with our DFT code for the band edges and the permittivity, and pydefect 0.10.1 for the correction"}, "notes": ["Charges from +1 to −1 were calculated, in a supercell of 72 atoms whose images lie 9.9 Å apart. There, at one mean-value k-point, away from Γ, VASP relaxed eleven defect structures with PBEsol, and then, with r²SCAN, the best at each charge that the defect held. A relaxation stops, often at its first step in the second functional, once it is predicted to gain under 4 meV more in the first or 8 meV in the second, and that gain is counted. One that runs out of steps may have up to 50 meV left. The size correction (after Kumagai and Oba) uses a static permittivity of 7.6 to 10.5 by axis.", "The remaining notes are on the crystal's structure and ground state.", "The gap in r²SCAN is typically 20 to 30% too narrow, by our tests."], "caution": "Some of these results are doubtful; see the notes after them.", "structure": {"cell": {"a": 9.93, "b": 5.745, "c": 5.036}, "sites": [["Mg", "8b", 0.1661, 0.163, 0], ["As", "4a", 0, 0.3334, 0.5005], ["N", "4a", 0, 0.3675, 0.8674], ["N", "8b", 0.1494, 0.1884, 0.4138]], "relaxed_in": "r²SCAN", "starting_structure": "a calculated one, made by putting other elements into a structure from the Materials Project or the Crystallography Open Database and relaxing it with the learned potential PET-OMat"}, "values": {"host_band_gap_eV": 4.1, "stable_charges": null, "transition_levels": [{"charges": "+1/0", "above_valence_band_eV": null, "below_conduction_band_eV": null}, {"charges": "0/-1", "above_valence_band_eV": null, "below_conduction_band_eV": null}], "formation_energy_with_fermi_level_at_valence_band_top_eV": {"+1": -1.16, "0": null, "-1": 6.05}, "formation_energy_with_fermi_level_in_mid_gap_eV": 0.89, "growth_for_these_energies": {"chemical_potentials_from_elements_at_0_K_eV": {"Al": -2.86, "Mg": -1.34}, "in_equilibrium_with": ["solid AlN from the Materials Project", "solid MgAs₄ from the Materials Project", "solid Mg₃AsN from the Materials Project"]}, "unpaired_electrons": {"+1": 0, "0": 1, "-1": 0}}, "ground_state": {"method": "r²SCAN", "program": "our DFT code", "energy_above_hull_meV_per_atom": 0, "magnetic_order": "none"}, "notes_on_the_results": {"notes": ["Aligned by the mean electrostatic potential, HSE06's valence-band top lies 0.63 eV below r²SCAN's, and its conduction-band bottom 0.19 eV above r²SCAN's, whose gap is 3.28 eV with the supercell's settings. Unless it is said below, a deep level stays put while those edges move, so its depth changes by that edge's shift.", "The charges' crossing (+1/−1) lies 3.61 eV above the valence-band top.", "At a charge of +1, it has 4 N at 1.91 to 1.99 Å, where Mg had 4 N at 2.07 to 2.13 Å. At a charge of −1, it has 4 N at 1.88 to 1.97 Å, where Mg had 4 N at 2.07 to 2.13 Å, and one N atom has moved 1.0 Å towards the defect's site. At a charge of 0 the defect has the localised electron. 32% of its orbital is on one As, with 55% in all on four N nearby. The As's 4 bonds to N, of 1.75 to 1.89 Å, lengthen by between 0.04 and 0.42 Å.", "By these energies the crystal can't form from N₂ at 1000 K and 1 bar (−1.03 eV for N), so the growth that needs the least of that gas is taken, whether or not it is the best.", "The following capture's numbers are only for information, and aren't settled, since the energy of one of its two charges isn't. At a charge of 0 the defect can capture a hole from the valence-band top, which frees 3.43 eV. The atoms then move, by 2.5 amu^½ Å in mass-weighted distance, and give 1.57 eV to phonons, so the emission peaks at 1.86 eV. Of that relaxation, 0.23 eV is the correction for the cell's size, mostly for the ions' polarisation beyond it. The motion and its forces are only those within the cell. By the forces that set off that motion, the phonons' mean energy is 61 meV, and so the Huang–Rhys factor is 26. That makes the band 0.73 eV wide at half its height in the cold, and 0.80 eV at 300 K. The two states' parabolas cross 0.55 eV up, which is the classical barrier to capture without light. Any error in HSE06's gap passes into these energies.", "At a charge of −1 the extra electrons spread widely from each of the search's usual starting structures that settled in PBEsol, whose conduction band lies too low. So four distorted starting structures were relaxed again at a k-point where that band lies 0.71 eV higher. The lowest structure that kept those electrons localised was relaxed in r²SCAN at the usual k-point, and kept them there too.", "At a charge of 0 the electron is loosely trapped. In our tests such ones came out up to 1.1 eV deeper than in HSE06, so that charge's energy and levels aren't settled.", "These numbers aren't settled, and are only for information. The charges that came out stable are +1, 0 and −1. With the Fermi level at the valence-band top, the formation energy came out at 2.27 eV at a charge of 0. A localised carrier's energy is from an orbital of the distorted cell without it, and moves with its band edge from r²SCAN to HSE06. Counted from the valence-band top, the runs put the level (+1/0) at 3.43 eV and the level (0/−1) at 3.78 eV.", "With the Fermi level less than 1.16 eV above the valence-band top its energy is below zero, so it would form until it had pushed the Fermi level back.", "Only the nearest neighbours are listed, so longer bonds may be left out. HSE06 often makes so wide a gap too narrow, by a few tenths of an eV or, in the widest, by over 2 eV, so levels may lie further from one edge or both than is given, and one just inside the true gap may be missed. The edges' error also passes into the formation energies of charged states, and of those with a shallow or localised carrier."], "on_the_method": {"known_error": "Twenty donors' levels were 0.15 eV from measured ones on average, but the seven deeper than 0.1 eV were 0.4 off and the worst 1.4; formation energies were 0.5 eV off for Schottky and Frenkel pairs, nearly all in halides, and a like calculation of neutral oxygen vacancies was 0.8 eV off."}}, "run_times": {"this_property": ["Our DFT code, r²SCAN single point (12 atoms, 72 k-points): 6 s on 4 vCPUs (Intel Xeon 6975P-C).", "Our DFT code, HSE06 single point with band energies (12 atoms, 36 k-points, bands at 3 k-points): 38 s on 16 vCPUs (Intel Xeon).", "Our DFT code, r²SCAN single point with band energies (12 atoms, 126 k-points, bands at 4 k-points): 8 s on 4 vCPUs (AMD EPYC 9R14).", "Our DFT code, r²SCAN DFPT Γ-point phonons, permittivity and Born charges with their ground state (12 atoms, 72 k-points, further k-points of its own for the field's response): 28 s on 16 vCPUs (AMD EPYC).", "pydefect, finite-size charge corrections, 18 runs: 2 s each on 4 vCPUs (Intel Xeon), summing to 36 s.", "Its runs, timed or not, include those on the perfect crystal, and any on an element, but not those behind its hull of competing phases."]}}